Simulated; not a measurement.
{"formula": "BiGa2AlSe6", "space_group": "C2/c", "property": "band gap under pressure", "method": {"name": "r²SCAN+rVV10, from cells of slightly less and more volume with the shape and atoms relaxed, at 0 K", "program": "dft", "known_error": "In our tests of r²SCAN on nine mostly stiff crystals without moments, the gap's dE/d ln V was on average 1.0 eV from the measured one and its dE/dP 7 meV per GPa, though a soft crystal's error per GPa can be many times that."}, "notes": ["Its molecules, chains or layers are only weakly bound to one another, so the modulus, and any slope per GPa, is rough.", "The slopes leave out spin–orbit coupling, which can change them.", "The remaining notes are on the crystal's structure and ground state.", "Without spin–orbit coupling, the gap in r²SCAN+rVV10 of a compound of Pb, Bi or Po can be far wider than the real one, as it is in PbTe and Bi₂Te₃.", "With spin–orbit coupling a gap in r²SCAN+rVV10 is usually too narrow, so it needn't be nearer the real one than the gap without."], "caution": "The crystal's structure or ground state is in some doubt; see the notes after the results.", "values": {"gap_slope_with_pressure_meV_per_GPa": -97.6, "gap_slope_with_log_volume_eV": 1.67, "least_direct_gap_slope_with_log_volume_eV": 1.11, "hydrostatic_bulk_modulus_GPa": 17.1}, "structure": {"cell": {"a": 13.702, "b": 13.031, "c": 6.936, "beta": 113.03}, "sites": [["Bi", "4e", 0, 0.0886, 0.25], ["Ga", "8f", 0.0728, 0.4115, 0.1234], ["Al", "4e", 0, 0.8216, 0.25], ["Se", "8f", 0.1229, 0.4275, 0.5077], ["Se", "8f", 0.1279, 0.2489, 0.0686], ["Se", "8f", 0.128, 0.0672, 0.6964]], "relaxed_in": "r²SCAN+rVV10", "starting_structure": "a calculated one from the Alexandria database"}, "ground_state": {"method": "r²SCAN+rVV10", "program": "dft", "energy_above_hull_meV_per_atom": 65, "band_gap_eV": 1.72, "band_gap_with_spin_orbit_eV": 1.48, "magnetic_order": "none"}, "notes_on_the_results": {"notes": ["With 2% less and more volume (steps of 0.02 in ln V), and the shape and atoms relaxed, the pressure changes by +0.37 and −0.31 GPa, which is a bulk modulus of 17.1 GPa. Each 1% of volume changes a by 0.46%, b by 0.28% and c by 0.14%, and the angles too.", "The r²SCAN+rVV10 gap changes by −34 meV when squeezed and by +32 meV when stretched, so dE/d ln V is 1.67 eV and dE/dP is −97.6 meV per GPa.", "The least direct gap changes by −22 meV when squeezed and by +22 meV when stretched, so its dE/d ln V is 1.11 eV and its dE/dP is −65.0 meV per GPa.", "The remaining notes are on the crystal's structure and ground state.", "The ground state's band edges weren't searched for again with spin–orbit coupling, so its gap with that may be too wide."]}, "run_times": {"this_property": ["r²SCAN+rVV10 relaxation in a fixed cell, 9 runs (20 atoms, 75 k-points): from 33 s (1 step) to 93 s (6 steps) on 16 vCPUs, summing to 8.3 min.", "r²SCAN+rVV10 single point with band energies, 3 runs (20 atoms, 18 k-points, bands at 43 k-points): 25 to 34 s each on 16 vCPUs (Intel Xeon), summing to 89 s.", "Together these used 2.6 vCPU-hours."]}}